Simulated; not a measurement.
{"series": "Al(CH2CHCH2)(CH3)2*, on the clean faces of conductors", "what_changes": "the face", "about": "These values are gathered from the members' own records, and the series may have further members that aren't given here. A pair of members is compared in the methods that have both. The methods disagree on it if two put it in opposite orders, each by more than any stated margin, and it's otherwise too close to tell if one is within that margin. Signs are counted likewise. A percentage is null where the mean size is within the margin. Agreement between methods doesn't show that they're right.", "quantities": [{"quantity": "the energy of Al(CH2CHCH2)(CH3)2(g) → Al(CH2CHCH2)(CH3)2*, in eV", "methods_and_checks": ["Plane-wave PAW DFT. rev-vdW-DF2 made the structures and vibrations, from starts that learned potentials proposed, and r²SCAN+rVV10, optB88-vdW and RPBE are single points on those structures. optB88-vdW is close kin to rev-vdW-DF2, so their agreement shows little, and RPBE has no dispersion, so it binds large fragments too weakly. A star marks what is adsorbed. Each fragment is alone in its cell on a clean face, where a film that grows is crowded and rough. Energies are electronic, with no zero-point energy unless they say so. Against 9 binding energies of H, O and small molecules on Ru, Rh and Ir, derived from measurements, the mean absolute error was 0.33 eV (29% of the mean size) in rev-vdW-DF2, 0.49 (43%) in r²SCAN+rVV10, 0.33 (29%) in optB88-vdW and 0.29 (25%) in RPBE. In rev-vdW-DF2, all of them were too strong. RPBE's error is mostly that of NH₃ and two alkanes, which it binds too weakly or not at all. In rev-vdW-DF2, 7 differences between them of over 0.2 eV (0.61 on average) were 25% off, and 100% had the right sign. So rev-vdW-DF2 missed our pass mark (0.2 eV and 25%, with differences under 50% off and 85% right in sign). Trends between faces are barely tested. No measured case had a halogen, a precursor or a large ligand, or was on Mo or a compound. In all 26 whole reactions that were checked against tabulated enthalpies (of metal halides, carbonyls and RuO₄), all four methods put the way from the gaseous precursor to the film too far uphill, by a mean 1.6 to 1.9 eV a molecule (47% to 57% of the mean size). Their spread doesn't show this error, and how it's shared among the steps is unknown."], "members": [{"member": "CoAl(110)", "note": "It is 0.43 eV higher in rev-vdW-DF2 in the lowest pose found with no bond past the usual limit. In DFT 1 of its 6 starts didn't stay whole, and the lowest of those became Al(CH2CHCH2)(CH3)* + CH3*, so this minimum may be a high and short-lived one, whose energy is no guide to how strongly the face binds it.", "rev-vdW-DF2": -2.7, "r²SCAN+rVV10": -2.95, "optB88-vdW": -2.57, "RPBE": -1.25}, {"member": "IrAl(110)", "note": "In DFT 1 of its 5 starts didn't stay whole, and the lowest of those became Al(CH2CHCH2)(CH3)* + CH3*, so this minimum may be a high and short-lived one, whose energy is no guide to how strongly the face binds it.", "rev-vdW-DF2": -2.82, "r²SCAN+rVV10": -3.23, "optB88-vdW": -2.64, "RPBE": -1.31}, {"member": "NiAl(100)", "rev-vdW-DF2": -2.67, "r²SCAN+rVV10": -2.8, "optB88-vdW": -2.75, "RPBE": -1.39}, {"member": "NiAl(110)", "rev-vdW-DF2": -1.36, "r²SCAN+rVV10": -1.61, "optB88-vdW": -1.3, "RPBE": 0.03}, {"member": "Ni₂Al₃(10-11)", "rev-vdW-DF2": -2.23, "r²SCAN+rVV10": -2.38, "optB88-vdW": -2.28, "RPBE": -1.09}], "agreement": {"margin": 0.05, "all methods but RPBE": {"on_each_member's_sign": {"agree": 5, "disagree": 0}, "on_each_pair's_order": {"agree": 8, "disagree": 2}}, "all methods": {"on_each_member's_sign": {"agree": 4, "disagree": 0, "too_close_to_tell": 1}, "on_each_pair's_order": {"agree": 8, "disagree": 2}}, "r²SCAN+rVV10 against rev-vdW-DF2": {"on_each_member's_sign": {"agree": 5, "disagree": 0}, "on_each_pair's_order": {"agree": 9, "disagree": 0, "too_close_to_tell": 1}, "mean_difference": -0.238, "mean_absolute_difference_as_percent_of_the_mean_size": 10.1, "mean_absolute_difference_in_changes_between_members_as_percent_of_their_mean_size": 19.5}, "optB88-vdW against rev-vdW-DF2": {"on_each_member's_sign": {"agree": 5, "disagree": 0}, "on_each_pair's_order": {"agree": 8, "disagree": 1, "too_close_to_tell": 1}, "mean_difference": 0.048, "mean_absolute_difference_as_percent_of_the_mean_size": 4.2, "mean_absolute_difference_in_changes_between_members_as_percent_of_their_mean_size": 20.6}, "RPBE against rev-vdW-DF2": {"on_each_member's_sign": {"agree": 4, "disagree": 0, "too_close_to_tell": 1}, "on_each_pair's_order": {"agree": 8, "disagree": 1, "too_close_to_tell": 1}, "mean_difference": 1.35, "mean_absolute_difference_as_percent_of_the_mean_size": 57.5, "mean_absolute_difference_in_changes_between_members_as_percent_of_their_mean_size": 26.8}}}]}